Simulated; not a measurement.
{"formula": "Co6Ge2P", "space_group": "P-62m", "property": "magnetic moments under pressure", "method": {"name": "r²SCAN, from cells of slightly less and more volume with the shape and atoms relaxed, at 0 K", "program": "dft", "known_error": "In our tests of r²SCAN on three strongly magnetic metals, the net moment's fall with pressure was within 12% of the measured one in two of them, but three times too small in YFe₂, and in 29 crystals whose d ln m/d ln V was 1 or more, another meta-GGA found no magnetic order in half, and typically differed by a factor of two in the rest."}, "notes": ["The remaining notes are on the crystal's structure and ground state.", "r²SCAN puts the magnetic metals Cr, Fe and Co too low in energy beside many of their compounds, so one that has been made can seem unstable, most of all where that element is among its competing phases.", "r²SCAN can give a metal moments that are too large, or that the real one lacks, and can choose the wrong order."], "caution": "The crystal's structure or ground state is in some doubt; see the notes after the results.", "structure": {"cell": {"a": 5.932, "c": 3.383}, "sites": [["Co", "3f", 0.2434, 0, 0], ["Co", "3g", 0.6085, 0, 0.5], ["Ge", "2c", "1/3", "2/3", 0], ["P", "1b", 0, 0, 0.5]], "relaxed_in": "r²SCAN", "starting_structure": "a guess, made by putting other elements into another crystal's structure, and relaxing or resizing it with learned potentials"}, "values": {"log_moment_slope_with_log_volume": 0.82, "hydrostatic_bulk_modulus_GPa": 198}, "ground_state": {"method": "r²SCAN", "program": "dft", "energy_above_hull_meV_per_atom": 81, "magnetic_order": "ferromagnetic"}, "notes_on_the_results": {"notes": ["With 2% less and more volume (steps of 0.02 in ln V), and the shape and atoms relaxed, in the same magnetic order, the pressure changes by +4.15 and −3.76 GPa, which is a bulk modulus of 198 GPa. Each 1% of volume changes a by 0.30% and c by 0.41%.", "The integral of the spin density's size, which is 0.75 μB per atom, changes by −1.62% when squeezed and by +1.67% when stretched, so d ln m/d ln V is 0.82. The net moment changes by −0.050 and +0.054 μB per formula unit.", "The remaining notes are on the crystal's structure and ground state.", "A distortion to a lower symmetry strains the crystal by up to 0.5% and shifts atoms by up to 0.03 Å, which is averaged out in the structure that is given."]}, "run_times": {"this_property": ["r²SCAN relaxation in a fixed cell, 8 runs (9 atoms, 960 k-points, spin-polarised): from 30 s (2 steps) to 2.3 min (4 steps) on 16 vCPUs (AMD EPYC), summing to 7.3 min."]}}